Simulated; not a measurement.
{"formula": "NH4(C2HO4)(C2H2O4)·2H2O", "space_group": "P-1", "property": "band gap", "method": {"name": "HSE06, without phonons or spin–orbit coupling, but for the values that name the coupling", "program": "dft", "known_error": "In our tests on crystals of molecules or rare-gas atoms, HSE06's gap was 2 to 4.6 eV narrower than our G₀W₀'s and 3.8 narrower than one measured band gap, though 0.3 above one edge of absorption."}, "notes": ["Coordinates of k are in the reciprocal axes of the conventional cell."], "structure": {"cell": {"a": 6.034, "b": 7.142, "c": 10.324, "alpha": 95.76, "beta": 99.48, "gamma": 94.74}, "sites": [["C", "2i", 0.0042, 0.0484, 0.4368], ["C", "2i", 0.0832, 0.5097, 0.5659], ["C", "2i", 0.2273, 0.9297, 0.9579], ["C", "2i", 0.2514, 0.8211, 0.0813], ["H", "2i", 0.1315, 0.4251, 0.7464], ["H", "2i", 0.1656, 0.93, 0.7403], ["H", "2i", 0.2366, 0.5129, 0.9267], ["H", "2i", 0.2339, 0.2925, 0.2816], ["H", "2i", 0.2651, 0.2974, 0.8886], ["H", "2i", 0.2932, 0.4693, 0.1913], ["H", "2i", 0.3314, 0.2445, 0.1417], ["H", "2i", 0.3542, 0.6981, 0.4381], ["H", "2i", 0.3585, 0.8506, 0.2725], ["H", "2i", 0.4087, 0.2017, 0.5707], ["H", "2i", 0.5002, 0.3671, 0.2768], ["O", "2i", 0.0074, 0.4204, 0.654], ["O", "2i", 0.1667, 0.0063, 0.6552], ["O", "2i", 0.1623, 0.1655, 0.4314], ["O", "2i", 0.1749, 0.8278, 0.8487], ["O", "2i", 0.2124, 0.6484, 0.0701], ["O", "2i", 0.2622, 0.1059, 0.9769], ["O", "2i", 0.2664, 0.6044, 0.5784], ["O", "2i", 0.2757, 0.4229, 0.8571], ["O", "2i", 0.3155, 0.9292, 0.1918], ["O", "2i", 0.4456, 0.7475, 0.3768], ["N", "2i", 0.3394, 0.3439, 0.2225]], "relaxed_in": "r²SCAN+rVV10", "starting_structure": "a measured one from the Crystallography Open Database"}, "values": {"band_gap_eV": 4.98, "gap_type": "direct", "valence_top_at": "zone-boundary point k = (0.5, 0, 0)", "conduction_bottom_at": "zone-boundary point k = (0.5, 0, 0)", "least_direct_gap_eV": 4.98, "band_gap_with_spin_orbit_eV": 4.99}, "measured": ["Measured: optical gap 4.01 eV."], "ground_state": {"method": "r²SCAN+rVV10", "program": "dft", "energy_above_hull_meV_per_atom": 48, "band_gap_eV": 3.66, "magnetic_order": "none"}, "notes_on_the_results": {"notes": ["The conduction bands are as low at the zone-boundary point k = (0.5, 0, −0.5), to within 0.01 eV.", "The gap with spin–orbit coupling is HSE06's, plus the 0.01 eV that the coupling adds to the gap in r²SCAN on this structure.", "The remaining notes are on the crystal's structure and ground state.", "Its volume ends 7% smaller than in the measured structure from which it began. The calculation leaves out thermal and zero-point expansion."]}, "run_times": {"this_property": ["HSE06 single point with band energies (52 atoms, 12 k-points, bands at 7 k-points): 28 s on 16 vCPUs (AMD EPYC).", "r²SCAN single point, 2 runs (52 atoms): 6 s (24 k-points) and 16 s (96 k-points) on 16 vCPUs (AMD EPYC).", "r²SCAN single point with band energies, 3 runs (52 atoms, 24 k-points): from 7 s (bands at 15 k-points) to 18 s (bands at 113 k-points) on 16 vCPUs (AMD EPYC), summing to 37 s.", "r²SCAN+SOC single point with band energies (52 atoms, 24 k-points, with a search for the band edges over many further k-points): 16 s on 16 vCPUs (AMD EPYC).", "Together these used 27 vCPU-minutes.", "Of these, the runs added for a study of the band edges with spin–orbit coupling (methods run: r²SCAN, r²SCAN+SOC) used 20 vCPU-minutes.", "A calculation may also rest on runs that weren't added for it."]}}